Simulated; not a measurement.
{"formula": "TlInGa2I4", "space_group": "P2/m", "property": "orbital make-up of the electronic states", "method": {"name": "r²SCAN+rVV10, with Löwdin's projections of the states", "program": "our DFT code", "known_error": "In our tests on 61 crystals, our DFT code and VASP agreed within 0.05 eV on a centre and 1 point on a share nine times in ten, but another choice of orbitals often changes a share by 10 to 60% of itself, and typically moves a centre by 0.1 eV, or by 0.3 for an early metal's d and 0.7 for a metal's p."}, "notes": ["Our DFT code projects the states on free atoms' orbitals, made orthogonal by Löwdin's method, and our own script averages over energy, so counts and shares are approximate.", "A shell's centre is the mean energy of the middle 80% of its filled states, over all its element's atoms, and its marks are the means around their 10% and 90% points. Its count includes its share of the bonds, so a formally empty shell has one too.", "Energies are from the valence-band top, and states are counted down to −17 eV. A shell may have gaps between its marks, so its centre is a mean and needn't be a level. Weight in a distant band can pull a mark far out, and the centre too.", "The shares of the highest filled and the lowest empty state are means over any states that are degenerate with them. Those within 0.3 eV can differ, since a flatter band nearby can outweigh that state.", "The rest of the states lies in shells that aren't named, such as most elements' outer s, or in no orbital, as between the atoms.", "These states are calculated without spin–orbit coupling, which would split I 5p, In 5p and Tl 6p.", "The remaining notes are on the crystal's structure and ground state.", "Without spin–orbit coupling, the gap in r²SCAN+rVV10 of a halide of Tl or Pb is typically about 10% too narrow.", "With spin–orbit coupling a gap in r²SCAN+rVV10 is usually too narrow, so it needn't be nearer the real one than the gap without."], "structure": {"cell": {"a": 8.159, "b": 4.712, "c": 8.308, "beta": 109.12}, "sites": [["Tl", "1a", 0, 0, 0], ["In", "1e", 0.5, 0.5, 0], ["Ga", "1f", 0, 0.5, 0.5], ["Ga", "1g", 0.5, 0, 0.5], ["I", "2m", 0.2454, 0, 0.7319], ["I", "2n", 0.2579, 0.5, 0.2694]], "relaxed_in": "r²SCAN+rVV10", "starting_structure": "a calculated one from the Alexandria database"}, "values": {"filled_shells": {"Tl 6s": {"electrons_per_atom": 2.0, "centre_eV": -5.13, "lower_mark_eV": -6.2, "upper_mark_eV": -1.6}, "Tl 6p": {"electrons_per_atom": 1.0, "centre_eV": null, "lower_mark_eV": null, "upper_mark_eV": -1.6}, "In 5s": {"electrons_per_atom": 1.9, "centre_eV": -3.41, "lower_mark_eV": -5.3, "upper_mark_eV": -0.7}, "In 5p": {"electrons_per_atom": 1.0, "centre_eV": null, "lower_mark_eV": null, "upper_mark_eV": -1.6}, "Ga 4s": {"electrons_per_atom": 2.0, "centre_eV": -4.17, "lower_mark_eV": -5.9, "upper_mark_eV": -1.0}, "Ga 4p": {"electrons_per_atom": 1.1, "centre_eV": null, "lower_mark_eV": null, "upper_mark_eV": -1.9}, "I 5p": {"electrons_per_atom": 5.1, "centre_eV": -2.83, "lower_mark_eV": -5.0, "upper_mark_eV": -1.3}}, "shares_within_0.3_eV_of_the_valence_band_top_percent": {"I 5p": 49, "In 5s": 25, "Ga 4s": 19, "Ga 4p": 3, "In 5p": 2, "the rest": 2}, "shares_within_0.3_eV_of_the_conduction_band_bottom_percent": {"Ga 4p": 35, "In 5p": 24, "Tl 6p": 20, "I 5p": 3, "the rest": 17}, "shares_of_the_highest_filled_state_percent": {"I 5p": 53, "In 5s": 26, "Ga 4s": 20, "the rest": 1}, "shares_of_the_lowest_empty_state_percent": {"Ga 4p": 35, "In 5p": 35, "Tl 6p": 12, "the rest": 18}}, "ground_state": {"method": "r²SCAN+rVV10", "program": "our DFT code", "energy_above_hull_meV_per_atom": 111, "magnetic_order": "none"}, "notes_on_the_results": {"notes": ["Part of Tl 6p lies far down, among the s bands, which pull its lower mark down to −13.0 eV, and can pull its centre too, which comes out at −4.45 eV, so neither is given as a value.", "Part of In 5p lies far down, among the s bands, which pull its lower mark down to −13.0 eV, and can pull its centre too, which comes out at −4.29 eV, so neither is given as a value.", "Part of Ga 4p lies far down, among the s bands, which pull its lower mark down to −13.0 eV, and can pull its centre too, which comes out at −4.37 eV, so neither is given as a value."]}, "run_times": {"this_property": ["Our DFT code, r²SCAN+rVV10 single point with density of states (8 atoms, 96 k-points, 672-point k-mesh for the density of states): 44 s on 16 vCPUs (Intel Xeon)."]}}